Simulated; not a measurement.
{"formula": "Mg3Bi", "space_group": "P6_3/mmc", "property": "electric field gradients and quadrupole couplings", "method": {"name": "r²SCAN", "program": "dft", "known_error": "In our tests on 74 crystals, 83 quadrupole couplings of various elements lay typically 10% from the measured ones, and within 25% four times in five, though small ones can be far off."}, "notes": ["The gradients are for atoms at rest. Vzz is the tensor's principal value of largest size. A coupling is the size of eQVzz/h, for the isotope's tabulated quadrupole moment Q (Stone, IAEA, INDC(NDS)-0833, 2021, and for Bi arXiv:2503.19488). The gradients are calculated with harder PAW data than usual, which can change the gradients at elements other than Bi by about a tenth.", "Spin–orbit coupling is left out, which can move the gradients at and beside Bi. In our tests it moved some heavy elements' by next to nothing, and Bi's in Bi₂Se₃ by over half."], "caution": "Some of these results are doubtful; see the notes after them.", "values": {"sites": {"Mg": {"Vzz_1e21_V_per_m2": -0.54, "asymmetry": 0.27, "isotope": "25Mg", "quadrupole_coupling_size_MHz": 2.6, "highest_NQR_line_MHz": 0.769}, "Bi": {"Vzz_1e21_V_per_m2": 12.4, "asymmetry": 0.0, "Vzz_axis": "along c", "isotope": "209Bi", "quadrupole_coupling_size_MHz": 126, "highest_NQR_line_MHz": 21.0}}}, "structure": {"cell": {"a": 6.387, "c": 5.456}, "sites": [["Mg", "6h", 0.8367, 0.6734, 0.25], ["Bi", "2c", "1/3", "2/3", 0.25]], "relaxed_in": "r²SCAN", "starting_structure": "a calculated one from the Alexandria database"}, "ground_state": {"method": "r²SCAN", "program": "dft", "energy_above_hull_meV_per_atom": 122, "magnetic_order": "none"}, "notes_on_the_results": {"notes": ["At Bi, a coarser mesh of k-points changes the gradient by 5%.", "By Löwdin's projections, Bi's p orbital along the axis of Vzz holds 1.52 electrons, and the two across it 1.55 each on average. These counts move charge from anions to cations, so they compare only between sites with like neighbours, and to about 0.03 electron. In our tests an imbalance of under 0.2 electron followed the gradient poorly.", "At Mg, a coarser mesh of k-points may change the gradient by up to a quarter, or by 0.04 × 10²¹ V/m² where it is small.", "The remaining notes are on the crystal's structure and ground state.", "Another structure of this formula, one from the Materials Project in space group Pm-3m, lies 29 meV per atom below the crystal."]}, "run_times": {"this_property": ["r²SCAN single point with electric field gradients (8 atoms, 2,535 k-points, 800 eV cutoff): 29 s on 16 vCPUs (Intel Xeon).", "r²SCAN single point with electric field gradients (8 atoms, 1,200 k-points, 800 eV cutoff): 50 s on 4 vCPUs (Intel Xeon).", "r²SCAN single point (8 atoms, 576 k-points): 19 s on 4 vCPUs (Intel Xeon).", "Together these used 12 vCPU-minutes."]}}